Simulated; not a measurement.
{"material": "GaN with In on 16.7% of the cation sites, as a (0001) film at +2% biaxial strain", "series": ["GaN with 8 X on cation sites, in a cell of 48 formula units, as a film at +2% strain: the element X changes", "GaN with n In on cation sites, in a cell of 48 formula units, as a film at +2% strain: the number n changes", "GaN with 8 In on cation sites, in a cell of 48 formula units, as a film: the strain changes"], "method": "Plane-wave PAW DFT in our DFT code, with static nuclei, in a neutral periodic cell of 48 formula units, Ga40In8N48. Structures were searched with the learned potential PET-MAD, which also proposed the steps, and relaxed on r²SCAN+rVV10's forces at the k-point (¼, ¼, ¼). Values in r²SCAN, PBEsol and LDA are each relaxed again in that functional, on its own lattice, and HSE06's are single points on the r²SCAN+rVV10 structures. Energies, gaps and charges are taken on four k-points that include Γ, after a search for lower electronic states, which also tries spin in the main method, and in the others if the gap is narrow. A gap is between the last filled and the first empty level there, a defect's included. The smooth cutoff is centred at 570 eV, or 510 eV in HSE06. The film is a bulk cell with no surfaces, whose plane is held at this strain from the same composition's stress-free wurtzite phase (positive is tensile). Its height is free. The cations are in one fixed quasi-random arrangement. Coordinations are Hoppe's effective ones, with their weighted bond lengths. The dopants' and vacancies' sites aren't searched again in the reversed state, so it can differ in energy. Uniform reversal is a climbing elastic band on which the columns of atoms along c are held in step. The atoms are otherwise free. A barrier is its top over the starting state. That top wasn't tested for a second unstable direction, so a lower way may lie beside it. The polarisation is half the charge that a reversal moves along c, by Berry phases. Those phases, and the images' and the reversed state's energies, are at (¼, ¼, ¼). The steepest slope is the field along c at which the band's own path would run downhill throughout. Nothing is relaxed in a field, so it only estimates the intrinsic coercive field. Real films switch by nuclei and moving walls, at lower fields. The free path holds no atoms, and its barrier depends on the cell's size. It was searched with PET-MAD, on which its way between the saddles rests. The other methods have only the saddle that is highest in the main one.", "known_errors": ["The checks against measurements give mean differences, for r²SCAN+rVV10 unless another method is named. Our marks were set beforehand. A value's is in brackets, and changes between compositions or stresses have to be within 50% of their size, with 80% going the right way.", "The polarisation, against the remanent one of AlScN, AlBN, AlYN, AlGdN, GaScN and ZnMgO films: 7% off on 15 values (mark 10%); the changes are 37% off; 6 of 6 go the right way. This met our marks.", "The steepest slope of a uniform reversal's energy against its polarisation, in stress-free cells, against alloy films' coercive fields: 4.0 times as large on 9 values (mark 50%). This missed our marks. In clamped AlScN it's 6 times. Films switch by nuclei and moving walls.", "That slope's relative changes, against those of coercive fields: the changes are 39% off; 12 of 14 go the right way. This met our marks.", "Barriers have no measured values. Other dopants weren't checked, nor the effects of vacancies.", "VASP's r²SCAN+rVV10 differs by 1% on 6 barriers (of 228 meV per formula unit on average).", "In undoped crystals, on 24 barriers (of 409 meV per formula unit on average), the differences from the RPA are 3% for r²SCAN+rVV10, 4% for r²SCAN, 8% for PBEsol, 4% for LDA and 2% for HSE06.", "The free path is searched twice, the second time harder, and the lower sound one is kept. ", "Our DFT code warns that the Berry phases' mesh is coarse, but 2×2×4 k-points changed 7 polarisations by 0.2% at most.", "Another quasi-random arrangement of the dopants changed 12 uniform barriers by 4% on average, and 19 meV per formula unit at most."], "starting_state": {"r²SCAN+rVV10": {"a_A": 3.301, "c_A": 5.202, "c_over_a": 1.576, "mean_u": 0.3826, "least_and_most_buckling_of_a_column_A": [0.44, 0.67], "volume_per_cation_site_A3": 24.55, "by_element": {"Ga": {"coordination": 4.0, "bond_A": 1.972, "bader_charge_e": 1.65}, "In": {"coordination": 4.0, "bond_A": 2.14, "bader_charge_e": 1.57}, "N": {"coordination": 3.9, "bond_A": 1.99, "bader_charge_e": -1.64}}, "mean_stress_in_the_plane_GPa": 7.6}, "gap_eV": {"r²SCAN+rVV10": 1.6, "HSE06": 2.44}}, "uniform_reversal": {"by the layered hexagonal structure": {"motion": "Each buckled layer flattens, and buckles the other way.", "barrier_meV_per_formula_unit": {"r²SCAN+rVV10": 457.1, "r²SCAN": 456.0, "PBEsol": 438.1, "LDA": 458.4, "HSE06": 463.5}, "polarisation_uC_per_cm2": {"r²SCAN+rVV10": 121.2, "r²SCAN": 120.8, "PBEsol": 121.1, "LDA": 123.5}, "steepest_slope_as_a_field_there_and_back_MV_per_cm": {"r²SCAN+rVV10": [36.5, 36.6], "r²SCAN": [36.9, 36.9], "PBEsol": [35.1, 35.1], "LDA": [36.9, 37.0]}, "reversed_state's_energy_meV_per_formula_unit": {"r²SCAN+rVV10": 0.1, "r²SCAN": 0.1, "PBEsol": 0.0, "LDA": 0.1}, "r²SCAN+rVV10": {"anions'_mean_travel_against_the_cations_A": 1.221, "effective_charge_of_an_anion_over_that_travel_e": -3.04, "images": {"charge_switched_uC_per_cm2": [0.0, 3.5, 12.2, 29.3, 54.2, 85.8, 121.2, 155.1, 185.4, 210.4, 228.7, 238.2, 242.4], "energy_meV_per_formula_unit": [0.0, 6.5, 35.4, 112.9, 251.8, 396.5, 458.1, 401.3, 266.6, 127.7, 41.6, 8.6, 0.1], "largest_force_left_eV_per_A": 0.02}}, "top": {"r²SCAN+rVV10": {"a_A": 3.301, "c_A": 4.952, "c_over_a": 1.5, "mean_u": 0.5, "least_and_most_buckling_of_a_column_A": [0.0, 0.0], "volume_per_cation_site_A3": 23.36, "by_element": {"Ga": {"coordination": 3.2, "bond_A": 1.889, "bader_charge_e": 1.69}, "In": {"coordination": 3.9, "bond_A": 2.107, "bader_charge_e": 1.65}, "N": {"coordination": 3.1, "bond_A": 1.907, "bader_charge_e": -1.68}}, "mean_stress_in_the_plane_GPa": -8.0}, "gap_eV": {"r²SCAN+rVV10": 1.69, "HSE06": 2.51}}}}, "lowest_free_path_found": {"search": "PET-MAD relaxed 10 paths, towards 1 reversed state. The one that was kept, by its r²SCAN+rVV10 top, began as the route by the layered hexagonal structure, taken as a moving front. It has 20 high summits in PET-MAD, of which r²SCAN+rVV10 refined 1.", "barrier_meV_per_formula_unit": {"r²SCAN+rVV10": 107.0, "r²SCAN": 101.6, "PBEsol": 100.1, "LDA": 107.0, "HSE06": 100.3}, "r²SCAN+rVV10": {"barrier_eV_per_cell": 5.14, "barrier_over_the_lowest_uniform_one": 0.23, "columns_at_the_top": {"under a fifth of the way": 8, "on their way": 1, "over four fifths of the way": 15}}, "top": {"r²SCAN+rVV10": {"a_A": 3.301, "c_A": 5.27, "c_over_a": 1.597, "mean_u": 0.5383, "least_and_most_buckling_of_a_column_A": [-0.68, 0.7], "volume_per_cation_site_A3": 24.87, "by_element": {"Ga": {"coordination": 3.9, "bond_A": 1.963, "bader_charge_e": 1.66}, "In": {"coordination": 4.0, "bond_A": 2.136, "bader_charge_e": 1.58}, "N": {"coordination": 3.8, "bond_A": 1.981, "bader_charge_e": -1.64}}, "mean_stress_in_the_plane_GPa": 5.4}, "gap_eV": {"r²SCAN+rVV10": 1.53, "HSE06": 2.37}}}, "changes": {"from": "GaN with In on 16.7% of the cation sites, as a (0001) film at 0% biaxial strain", "the barrier to uniform reversal by the layered hexagonal structure, in meV per formula unit": {"r²SCAN+rVV10": -95.2, "r²SCAN": -86.1, "PBEsol": -89.0, "LDA": -96.1, "HSE06": -87.9, "methods_agree_on_the_sign": "yes"}, "the barrier on the lowest free path found, in meV per formula unit": {"r²SCAN+rVV10": -12.7, "r²SCAN": -11.5, "PBEsol": -11.7, "LDA": -12.8, "HSE06": -11.2, "methods_agree_on_the_sign": "yes"}, "the polarisation that reverses by the layered hexagonal structure, in μC/cm²": {"r²SCAN+rVV10": -7.6, "r²SCAN": -7.3, "PBEsol": -7.5, "LDA": -7.8, "methods_agree_on_the_sign": "yes"}}, "r²SCAN+rVV10_structure_at_the_top_by_the_layered_hexagonal_structure": {"cell_A": [[9.903, 0.0, 0.0], [0.0, 11.435, 0.0], [0.0, 0.0, 9.903]], "fractional_positions": {"Ga": "0.0011 0.0019 0.9696; 0.1648 0.2484 0.9688; 0.0009 0.1636 0.2212; 0.1648 0.4117 0.2179; 0.9954 0.0002 0.4722; 0.1603 0.2483 0.4718; 0.9967 0.1673 0.7212; 0.1589 0.4103 0.7213; 0.0032 0.4999 0.9668; 0.1630 0.7534 0.9683; 0.0037 0.6710 0.2165; 0.1644 0.9214 0.2120; 0.9965 0.5011 0.4746; 0.1600 0.7518 0.4711; 0.9971 0.6663 0.7260; 0.1606 0.9215 0.7277; 0.3301 0.0021 0.9683; 0.4981 0.2502 0.9686; 0.3303 0.1693 0.2183; 0.4980 0.4061 0.2176; 0.5043 0.2465 0.4728; 0.3295 0.1637 0.7221; 0.3304 0.4967 0.9665; 0.4988 0.7500 0.9673; 0.4981 0.9259 0.2201; 0.5060 0.7529 0.4739; 0.5028 0.9200 0.7212; 0.8354 0.2530 0.9713; 0.6668 0.1640 0.2235; 0.6722 0.9999 0.4737; 0.8337 0.2488 0.4725; 0.6712 0.1639 0.7195; 0.8368 0.4173 0.7240; 0.6666 0.5003 0.9708; 0.8370 0.7473 0.9705; 0.8376 0.9190 0.2247; 0.6718 0.5001 0.4698; 0.8370 0.7501 0.4740; 0.6743 0.6702 0.7230; 0.8366 0.9156 0.7189", "In": "0.3310 0.0005 0.4714; 0.5057 0.4119 0.7218; 0.3302 0.6648 0.2179; 0.3311 0.4956 0.4713; 0.3305 0.6716 0.7210; 0.6686 0.9999 0.9700; 0.8377 0.4149 0.2188; 0.6688 0.6703 0.2198", "N": "0.0006 0.0024 0.2176; 0.1623 0.2475 0.2094; 0.9993 0.1638 0.4790; 0.1484 0.4086 0.4680; 0.9968 0.0030 0.7242; 0.1647 0.2462 0.7311; 0.9964 0.1674 0.9634; 0.1665 0.4147 0.9714; 0.0145 0.5097 0.2158; 0.1570 0.7599 0.1978; 0.0023 0.6640 0.4807; 0.1508 0.9115 0.4673; 0.0002 0.4995 0.7257; 0.1517 0.7598 0.7417; 0.9982 0.6642 0.9618; 0.1666 0.9217 0.9723; 0.3313 0.0038 0.2248; 0.5003 0.2435 0.2195; 0.3310 0.1821 0.4662; 0.5173 0.4102 0.4766; 0.3296 0.9984 0.7148; 0.5003 0.2313 0.7217; 0.3328 0.1666 0.9742; 0.4963 0.4163 0.9625; 0.3338 0.4838 0.2287; 0.4975 0.7672 0.2191; 0.3320 0.6812 0.4701; 0.5141 0.9149 0.4854; 0.3194 0.4922 0.7096; 0.5145 0.7549 0.7222; 0.3324 0.6631 0.9693; 0.4858 0.9130 0.9557; 0.6679 0.9989 0.2162; 0.8349 0.2361 0.2358; 0.6679 0.1634 0.4700; 0.8333 0.4172 0.4695; 0.6730 0.9998 0.7274; 0.8321 0.2528 0.7079; 0.6685 0.1810 0.9729; 0.8373 0.4169 0.9733; 0.6524 0.4928 0.1986; 0.8482 0.7567 0.2396; 0.6682 0.6637 0.4692; 0.8334 0.9170 0.4695; 0.6816 0.5082 0.7417; 0.8359 0.7521 0.7048; 0.6686 0.6703 0.9734; 0.8474 0.9080 0.9741"}}, "run_times": ["one route's r²SCAN+rVV10 relaxations and elastic bands in our DFT code, with starts and steps from PET-MAD (96 atoms): 750 s on 8 vCPUs (AMD EPYC 9755).", "a search for paths with PET-MAD, and its r²SCAN+rVV10 saddles in our DFT code, 2 runs (96 atoms): 2,160 to 4,395 s each on 16 vCPUs (Intel Xeon 6975P-C).", "r²SCAN+rVV10 single points in our DFT code, with a search for lower electronic states and Bader charges (96 atoms): 544 s on 8 vCPUs (Intel Xeon 6975P-C).", "the phases, bands and saddle relaxed again in r²SCAN, in our DFT code, with steps from PET-MAD (96 atoms): 578 s on 8 vCPUs (AMD EPYC 9755).", "r²SCAN single points in our DFT code, with a search for lower electronic states (96 atoms): 99 s on 8 vCPUs (AMD EPYC 9755).", "the phases, bands and saddle relaxed again in PBEsol, in our DFT code, with steps from PET-MAD (96 atoms): 437 s on 8 vCPUs (AMD EPYC 9755).", "PBEsol single points in our DFT code, with a search for lower electronic states (96 atoms): 104 s on 8 vCPUs (AMD EPYC 9755).", "the phases, bands and saddle relaxed again in LDA, in our DFT code, with steps from PET-MAD (96 atoms): 414 s on 8 vCPUs (AMD EPYC 9755).", "LDA single points in our DFT code, with a search for lower electronic states (96 atoms): 65 s on 8 vCPUs (AMD EPYC 9755).", "HSE06 single points in our DFT code, with a search for lower electronic states (96 atoms): 30 s on one H100.", "r²SCAN+rVV10 single points in our DFT code, with a search for lower electronic states and Berry phases (96 atoms): 205 s on 8 vCPUs (AMD EPYC 9755).", "r²SCAN single points in our DFT code, with a search for lower electronic states and Berry phases (96 atoms): 178 s on 8 vCPUs (AMD EPYC 9755).", "PBEsol single points in our DFT code, with a search for lower electronic states and Berry phases (96 atoms): 156 s on 8 vCPUs (AMD EPYC 9755).", "LDA single points in our DFT code, with a search for lower electronic states and Berry phases (96 atoms): 163 s on 8 vCPUs (AMD EPYC 9755)."]}